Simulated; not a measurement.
{"formula": "Pd2GeSi", "space_group": "Pmc2_1", "property": "plasma frequency and Fermi velocity", "method": {"name": "r²SCAN", "program": "The DFT code and BoltzTraP2 26.3.1", "known_error": "In our tests on 28 metals, its plasma frequencies missed the measured ones by 13% in the median and were mostly too high, most of all in the magnets Fe and FeSn, at 1.7 and 2.6 times the measured."}, "notes": ["BoltzTraP2 interpolated the bands from 287 irreducible k-points. The sums over the Fermi surface are at 300 K, without spin–orbit coupling. The plasma frequency is Drude's, unscreened. All electrons are taken to have one mean free path λ, which isn't calculated. Correlations that make electrons heavier are left out."], "caution": "The crystal's structure or ground state is in some doubt; see the notes after the results.", "values": {"plasma_frequency_eV": 5.21, "rms_fermi_velocity_1e5_m_per_s": 8.08, "resistivity_times_mean_free_path_1e-16_ohm_m2": 15.2, "lowest_plasma_frequency_eV": 4.78, "highest_plasma_frequency_eV": 5.65, "resistivity_times_mean_free_path_along_best_axis_1e-16_ohm_m2": 12.5, "resistivity_times_mean_free_path_along_worst_axis_1e-16_ohm_m2": 18.9}, "structure": {"cell": {"a": 3.514, "b": 6.213, "c": 5.664}, "sites": [["Pd", "2a", 0, 0.0554, 0], ["Pd", "2b", 0.5, 0.4363, 0.004], ["Ge", "2a", 0, 0.3259, 0.3254], ["Si", "2b", 0.5, 0.1734, 0.6878]], "relaxed_in": "r²SCAN", "starting_structure": "a calculated one from the Open Quantum Materials Database"}, "ground_state": {"method": "r²SCAN", "program": "dft", "energy_above_hull_meV_per_atom": 62, "magnetic_order": "none"}, "notes_on_the_results": {"notes": ["The plasma frequency is 5.65 eV along c, 5.16 along a and 4.78 along b, with a root mean square of 5.21. On their own k-mesh, these sums have 0.25 states per eV and atom at the Fermi level.", "The resistivity times λ is 12.5 × 10⁻¹⁶ Ω m² along c, 15.4 along a and 18.9 along b, with a harmonic mean of 15.2.", "The remaining notes are on the crystal's structure and ground state.", "Another structure of this formula, one from OQMD in space group P2_1/m, lies 13 meV per atom below the crystal."]}, "run_times": {"this_property": ["r²SCAN single point with band energies (8 atoms, 360 k-points, bands at 117 k-points): 34 s on 4 vCPUs (Intel Xeon).", "r²SCAN single point with band energies, 2 runs (8 atoms, 360 k-points): 18 s (bands at 287 k-points) and 23 s (bands at 320 k-points) on 16 vCPUs (Intel Xeon).", "BoltzTraP2, band interpolation and Boltzmann transport, 2 runs (8 atoms, 4 bands): 6 s (117 irreducible k-points) and 8 s (287 irreducible k-points) on 4 vCPUs (AMD EPYC).", "Together these used 14 vCPU-minutes."]}}